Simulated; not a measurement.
{"formula": "Ca3Ga3TaSi2O14", "space_group": "P321", "property": "vacancy", "of": {"defect": "Ta vacancy", "charge": 0}, "method": {"name": "r²SCAN supercell, relaxed in a fixed cell", "program": "dft", "known_error": "In 25 pure metals the vacancy's energy was 0.3 eV from the measured one on average and up to 1.1 eV off, and five vacancies other than O's in compounds with a gap were 0.2 to 1.1 eV too low; no alloy or metallic compound was checked, and of magnetic compounds only two oxides, whose O vacancies were 0.3 and 0.9 eV too high."}, "notes": ["It is in a supercell of 138 atoms that repeats every 10.0 Å.", "In the compound the chemical potential of Ta is at most its element's, and wherever it is lower, the vacancy costs less by as much.", "Only the neutral defect was calculated, though in a crystal with a gap a charged one may cost less.", "The values leave out spin–orbit coupling.", "The remaining notes are on the crystal's structure and ground state.", "In a wide-gap oxide of Ti, V, Nb, Ta, Mo or W, the gap in r²SCAN is typically 0 to 15% below the measured edge of absorption, by our tests."], "caution": "Some of these results are doubtful; see the notes after them.", "structure": {"cell": {"a": 8.105, "c": 4.978}, "sites": [["Ca", "3e", 0.4235, 0, 0], ["Ga", "3f", 0.7448, 0, 0.5], ["Ta", "1a", 0, 0, 0], ["Si", "2d", "1/3", "2/3", 0.5511], ["O", "2d", "1/3", "2/3", 0.2304], ["O", "6g", 0.0846, 0.2252, 0.2361], ["O", "6g", 0.1554, 0.679, 0.6903]], "relaxed_in": "r²SCAN", "starting_structure": "a measured one from the Crystallography Open Database"}, "values": {"formation_energy_with_its_atom_put_in_its_element_eV": 15.97, "the_same_with_no_atom_moved_eV": 19.11, "element_as": "bcc Ta (space group Im-3m)", "change_of_net_moment_muB": 1.0}, "ground_state": {"method": "r²SCAN", "program": "dft", "energy_above_hull_meV_per_atom": 4, "magnetic_order": "none"}, "notes_on_the_results": {"notes": ["Those differ slightly, which adds to the error of any difference between the runs, and can by itself fail a check.", "Relaxing moves the nearest atoms: 6 O by between 1.01 Å inwards and 0.25 Å outwards. That counts only the distance from the site, and the whole move is up to 1.62 Å. The distances that shorten by 0.4 Å or more, to under 3.6 Å, are 2 Ga–O from 2.76 to 1.90 Å, 1 O–O from 3.07 to 1.36 Å, 1 O–O from 2.63 to 1.36 Å, 1 Ga–O from 2.76 to 1.99 Å, 1 Ca–Ga from 3.89 to 3.47 Å, 1 Ga–Ga from 3.58 to 3.18 Å and 13 more, which may include new bonds.", "The crystal's gap in r²SCAN is 4.76 eV, and the vacancy leaves 4.0 electrons in it, about 0.5 eV above the valence band, and 1.0 empty states in it, about 1.1 eV above the valence band. Further filled levels lie up to about 0.2 eV above the valence band.", "Many real oxides, nitrides and halides trap a hole on one or two anions beside a cation's vacancy, and a functional without exact exchange tends to spread it. So such a vacancy's empty levels may lie much deeper in the gap, and nothing here shows that it is a shallow acceptor.", "A learned potential (PET-OMat) gave DFT its first guess. It also pushed the atoms around this vacancy to look for other minima, and the lowest that it reached in that way led DFT to the form that counts. Such a search can miss a still lower one. Seven further starting structures for DFT had a new bond or two between the vacancy's anions, or one anion moved into the empty site. Those gave no clearly lower form. Also relaxed: the same site from a starting structure with bonded anions, 0.11 eV higher (its largest move is O's 1.56 Å, its shortest new contact is O–O at 1.35 Å and its highest filled level lies about 0.6 eV above the valence band); the same site from a starting structure with bonded anions, 0.18 eV higher (its largest move is O's 1.34 Å, its shortest new contact is O–O at 1.33 Å and its highest filled level lies about 1.0 eV above the valence band); the same site from a starting structure with bonded anions, 0.82 eV higher (its largest move is O's 0.73 Å, its shortest new contact is O–O at 1.22 Å and its highest filled level lies about 0.7 eV above the valence band); the same site from a starting structure with bonded anions, 0.91 eV higher; the same site from a starting structure with bonded anions, 1.45 eV higher; the same site from a starting structure with bonded anions, 1.59 eV higher; the same site from the undistorted crystal, 1.92 eV higher."]}, "run_times": {"this_property": ["The learned potential PET-OMat, relaxations of a supercell with a vacancy (137 atoms, 1 defect position): 4.9 min on 16 vCPUs (AMD EPYC).", "r²SCAN relaxation in a fixed cell, 19 runs (2×2×2 k-mesh): from 51 s (137 atoms, 8 steps) to 6.4 min (137 atoms, spin-polarised, 13 steps) on 16 vCPUs (AMD EPYC), summing to 53 min.", "r²SCAN single point, 22 runs (137 atoms, spin-polarised): from 49 s to 3.5 min (both of those: 2×2×2 k-mesh) on 16 vCPUs, summing to 38 min.", "r²SCAN single point, 2 runs (23 atoms): 15 s (48 k-points) and 19 s (72 k-points) on 4 vCPUs (AMD EPYC).", "r²SCAN single point, 2 runs (137 atoms, 2×2×2 k-mesh, spin-polarised): 9.3 to 12 min each on 16 vCPUs (AMD EPYC).", "Together these used 32 vCPU-hours.", "Its runs, timed or not, include those on the perfect crystal, but not any shared ones behind its element's energy."]}}